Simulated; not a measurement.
{"formula": "HfSi2O6", "space_group": "C2/c", "property": "band gap under pressure", "method": {"name": "r²SCAN, from cells of slightly less and more volume with the shape and atoms relaxed, at 0 K", "program": "dft", "known_error": "In our tests of r²SCAN on nine mostly stiff crystals without moments, the gap's dE/d ln V was on average 1.0 eV from the measured one and its dE/dP 7 meV per GPa, though a soft crystal's error per GPa can be many times that."}, "notes": ["The slopes leave out spin–orbit coupling, which can change them.", "The remaining notes are on the crystal's structure and ground state.", "The gap in r²SCAN is typically 20 to 30% too narrow, by our tests."], "caution": "Some of these results are doubtful; see the notes after them.", "values": {"gap_slope_with_pressure_meV_per_GPa": null, "gap_slope_with_log_volume_eV": null, "least_direct_gap_slope_with_log_volume_eV": null, "hydrostatic_bulk_modulus_GPa": 105}, "structure": {"cell": {"a": 9.849, "b": 9.137, "c": 5.371, "beta": 109.33}, "sites": [["Hf", "4e", 0, 0.115, 0.25], ["Si", "8f", 0.2007, 0.4198, 0.2427], ["O", "8f", 0.1218, 0.0649, 0.6413], ["O", "8f", 0.1443, 0.2534, 0.212], ["O", "8f", 0.1441, 0.4996, 0.9589]], "relaxed_in": "r²SCAN", "starting_structure": "a calculated one from the Alexandria database"}, "ground_state": {"method": "r²SCAN", "program": "dft", "energy_above_hull_meV_per_atom": 50, "band_gap_eV": 6.22, "band_gap_with_spin_orbit_eV": 6.19, "magnetic_order": "none"}, "notes_on_the_results": {"notes": ["With 2% less and more volume (steps of 0.02 in ln V), and the shape and atoms relaxed, the pressure changes by +2.15 and −2.04 GPa, which is a bulk modulus of 105 GPa. Each 1% of volume changes a by 0.37%, b by 0.25% and c by 0.34%, and the angles too.", "The r²SCAN gap changes by +23 meV when squeezed and by −49 meV when stretched. Those make no single slope. The squeezed side alone gives a dE/d ln V of −1.14 eV and the stretched side −2.45, and neither counts as a result.", "The least direct gap changes by +52 meV when squeezed and by −122 meV when stretched. Those make no single slope. The squeezed side alone gives a dE/d ln V of −2.62 eV and the stretched side −6.12, and neither counts as a result."]}, "run_times": {"this_property": ["r²SCAN relaxation in a fixed cell, 9 runs (18 atoms, 168 k-points): from 10 s (4 steps) to 27 s (6 steps) on 16 vCPUs (AMD EPYC), summing to 2.8 min.", "r²SCAN single point with band energies, 3 runs (18 atoms, 45 k-points, bands at 60 k-points): 6 to 9 s each on 16 vCPUs (AMD EPYC), summing to 24 s.", "Together these used 51 vCPU-minutes."]}}